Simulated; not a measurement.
{"formula": "MgGa6Sn2", "space_group": "C2/m", "property": "relaxed structure and formation energy", "method": {"name": "r²SCAN", "program": "dft", "known_error": "On alloys and other crystals with few anions or none in our tests, it missed measured formation enthalpies by 0.05 eV per atom and volumes by 1.5% on average. Its competing phases and elements may have used any of our builds. Put on one zero, their energies agreed within 0.13 meV per atom in nine of ten, but about one magnetic run in fifty ended in another state."}, "notes": ["DFT took every step of the relaxation. No distortion of lower symmetry was looked for, except any that an order of spins or orbitals brings, so the crystal may be unstable against one.", "The values with spin–orbit coupling rest on a further run, with no atom moved. All the others leave it out.", "The hull is built from a list of measured and predicted phases of these elements, in the same method. Most of those were relaxed by a learned potential and then loosely by DFT, which in a few left the potential's cell as it was.", "The states at the Fermi level are averaged over about 0.1 eV.", "A label such as Ga1 counts that element's sites, in the structure's order.", "The formation energy is relative to hcp Mg, α-Ga and grey Sn.", "Our list of phases has no other structure of this formula, so none was compared.", "r²SCAN puts grey tin, the reference for Sn, about 0.1 eV per atom too far below white tin, the metal (against the real difference in Mehl et al., arXiv:2010.07168). So a metal's formation energy can be about 0.1 eV too high for each Sn atom, as our fit to measured intermetallics also finds, with a wide scatter. That changes its energy above the hull only where elemental Sn is a competing phase."], "caution": "Some of these results are doubtful; see the notes after them.", "values": {"formation_energy_eV_per_atom": 0.085, "energy_above_hull_meV_per_atom": 139, "cohesive_energy_eV_per_atom": 2.72, "band_gap_eV": 0.0, "states_at_fermi_level_per_eV_per_atom": 0.36, "unenhanced_sommerfeld_coefficient_mJ_per_K2_per_mol_of_atoms": 0.85, "density_g_per_cm3": 6.15, "volume_Å3_per_atom": 20.41, "magnetic_order": "none", "formation_energy_with_spin_orbit_eV_per_atom": 0.086, "band_gap_with_spin_orbit_eV": 0.0, "states_at_fermi_level_with_spin_orbit_per_eV_per_atom": 0.36, "dimensions_of_bonding": 3, "is_polar": false, "nearest_neighbours_Å": {"Ga–Ga": 2.65, "Ga–Sn": 2.87, "Mg–Ga": 2.88}, "neighbours": {"Mg": "6 Ga (2 at 2.88 and 4 at 2.98 Å) and 4 Sn at 3.07 Å", "Ga1": "7 Ga at 2.70 to 3.24 Å, 1 Mg at 2.88 Å and 2 Sn at 3.12 Å", "Ga2": "5 Ga (2 at 2.65, 2 at 2.80 and 1 at 3.00 Å), 2 Mg at 2.98 Å and 1 Sn at 3.03 Å", "Ga3": "6 Ga at 2.70 to 3.12 Å and 3 Sn (1 at 2.87 and 2 at 2.91 Å)", "Sn": "6 Ga at 2.87 to 3.12 Å and 2 Mg at 3.07 Å"}, "shortest_distances_of_other_pairs_Å": {"Sn–Sn": 3.9, "Mg–Mg": 3.96}, "lowest_mixture_of_other_formulas": [{"formula": "Mg2Ga5", "space_group": "I4/mmm", "share_of_atoms": 0.389, "formation_energy_eV_per_atom": -0.137, "structure_is_from": "the Materials Project"}, {"formula": "Ga", "share_of_atoms": 0.389}, {"formula": "Sn", "share_of_atoms": 0.222}], "energy_above_that_mixture_meV_per_atom": 139, "lower_form_from_a_second_start": {"space_group": "C2/m", "cell": {"a": 12.014, "b": 4.068, "c": 8.335, "beta": 113.43}, "sites": [["Mg", "2a", 0, 0, 0], ["Ga", "4i", 0.055, 0, 0.6781], ["Ga", "4i", 0.3371, 0, 0.0536], ["Ga", "4i", 0.3025, 0, 0.35], ["Sn", "4i", 0.3769, 0, 0.7124]]}}, "structure": {"cell": {"a": 11.883, "b": 3.955, "c": 8.862, "beta": 118.09}, "sites": [["Mg", "2a", 0, 0, 0], ["Ga", "4i", 0.0365, 0, 0.7008], ["Ga", "4i", 0.334, 0, 0.0535], ["Ga", "4i", 0.3654, 0, 0.4098], ["Sn", "4i", 0.3378, 0, 0.7143]], "relaxed_in": "r²SCAN", "before_relaxation": {"source": "a calculated one from the Alexandria database", "space_group": "C2/m", "cell": {"a": 11.322, "b": 4.243, "c": 8.981, "beta": 117.74}, "sites": [["Mg", "2a", 0, 0, 0], ["Ga", "4i", 0.0246, 0, 0.6832], ["Ga", "4i", 0.3322, 0, 0.0748], ["Ga", "4i", 0.3592, 0, 0.4209], ["Sn", "4i", 0.3367, 0, 0.7327]]}}, "notes_on_the_results": {"notes": ["Started from a learned potential's guess instead, DFT relaxes the crystal into another form, with space group C2/m and 20.76 Å³ per atom, which is 5 meV per atom lower.", "Neighbours in that form: Mg has 6 Ga (4 at 2.98 and 2 at 3.01 Å) and 4 Sn at 3.04 Å. Ga1 has 5 Ga (3 at 2.73 and 2 at 2.92 Å), 1 Mg at 3.01 Å and 2 Sn at 3.05 Å. Ga2 has 5 Ga (1 at 2.66, 2 at 2.80 and 2 at 2.92 Å), 2 Mg at 2.98 Å and 2 Sn at 3.07 and 3.21 Å. Ga3 has 3 Ga (1 at 2.66 and 2 at 2.73 Å) and 3 Sn (1 at 2.79 and 2 at 2.86 Å). Sn has 7 Ga at 2.79 to 3.21 Å and 2 Mg at 3.04 Å.", "The other values and the later notes are of the crystal, and not of that form.", "No moments survive from a start with parallel spins."]}, "run_times": {"relaxation_and_ground_state": ["The learned potential PET-MAD, first guess at the structure, which DFT may not use (9 atoms): 13 s on 4 vCPUs (Intel Xeon).", "r²SCAN single point, 4 runs (9 atoms): from 7 s (189 k-points, light settings) to 12 s (48 k-points, spin-polarised) on 4 vCPUs (AMD EPYC), summing to 37 s.", "r²SCAN single point, 4 runs (9 atoms): from 8 s (200 k-points, spin-polarised, light settings) to 11 s (189 k-points, spin-polarised, light settings) on 16 vCPUs, summing to 38 s.", "r²SCAN relaxation, 6 runs (9 atoms): from 9 s (108 k-points, 5 steps) to 32 s (525 k-points, 10 steps) on 16 vCPUs, summing to 1.9 min.", "r²SCAN single point with band energies (9 atoms, 240 k-points, bands at 314 k-points): 17 s on 16 vCPUs (AMD EPYC).", "r²SCAN single point with density of states (9 atoms, 108 k-points, 864-point k-mesh for the density of states): 11 s on 16 vCPUs (AMD EPYC).", "r²SCAN+SOC single point with density of states (9 atoms, 108 k-points, 864-point k-mesh for the density of states): 32 s on 16 vCPUs (AMD EPYC).", "Together these used 60 vCPU-minutes."]}}